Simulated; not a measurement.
{"step": "CH3CCH* → CH3C* + CH*", "face": "NiAl(110)", "about": "Part of a network of reactions for the thermal atomic layer deposition of NiAl on itself. The slab was cut from the crystal at rev-vdW-DF2's lattice (a = 2.881 Å), and is 6.2 Å thick, with its lowest 50% of atoms held and Al and Ni outermost. In rev-vdW-DF2 it had the lowest surface energy of 8 endings of 5 low-index faces that aren't polar, each in its smallest cell, at chemical potentials midway between those of the film's equilibria with its two neighbouring solids. In rev-vdW-DF2's tests of this slab with Cl, CO and an adatom, a finer k-mesh than the energies' moved an energy of adsorption by up to 0.02 eV (1.2%), a wider cell (where the site was the same) by 0.01 eV (1.1%), and more held layers by 0.04 eV (2.9%), where the percentages are of those energies' mean size.", "method": "Plane-wave PAW DFT in our DFT code. rev-vdW-DF2 made the structures and vibrations, from starts that learned potentials proposed, and r²SCAN+rVV10, optB88-vdW and RPBE are single points on those structures. optB88-vdW is close kin to rev-vdW-DF2, so their agreement shows little, and RPBE has no dispersion, so it binds large fragments too weakly. A star marks what is adsorbed. Each fragment is alone in its cell on a clean face, where a film that grows is crowded and rough. Energies are electronic, with no zero-point energy unless they say so. The slab is Al32Ni32, with its lowest 32 atoms held, in a cell of 0.94 nm² by 22.5 Å, with a dipole correction. Its k-mesh is 2×2 shifted for structures and 3×3 for energies, which are extrapolated from a Gaussian smearing of 0.2 eV. Each energy had a search for lower electronic states. rev-vdW-DF2's also tested for a magnet, and the other methods have spin only where it found one. Wavenumbers are with the slab held still, so by the reduced mass the stretch of a bond to one of its atoms is too low, by up to about half where that atom is much the lighter. Reactants and products are each at their lowest found, and apart, from runs that aren't among those timed here. Free molecules and solids were relaxed in rev-vdW-DF2 too, in cells and meshes of their own, and each method has one cutoff for them and the slab. Atoms count as bonded within 1.22 times the sum of their covalent radii plus 0.1 Å, and hollows of different stacking aren't told apart.", "search": "The learned potential PET-MAD began 18 scans and 40 guesses with the bonds half made, and refined the lowest, which it also tried at 24 other places. Another learned potential climbed from 32 copies of the lowest tops. DFT tried 2 of the lowest paths, and a lower one may exist. Moves between sites and conformers are taken to be faster than the step. One calculator jumped between all these structures, which is the likely cause of any warning on its trajectory's energy.", "known_errors": ["Against 15 barriers of small molecules on Ru, Rh, Ir and NiAl, derived from measurements (three are those of functionals that match molecular beams, one of them RPBE), the mean absolute error was 0.41 eV (46% of the mean size) in rev-vdW-DF2, 0.50 (55%) in r²SCAN+rVV10, 0.35 (39%) in optB88-vdW and 0.16 (18%) in RPBE. On average rev-vdW-DF2 put the 7 from the gas 0.56 eV (77%) too low, the 5 splittings on the surface 0.29 eV (31%) too low and the 3 recombinations 0.28 eV (22%) too high. In rev-vdW-DF2, 29 differences between them of over 0.2 eV (0.87 on average) were 58% off, and 86% had the right sign. So rev-vdW-DF2 missed our pass mark (0.2 eV and 25%, with differences under 50% off and 85% right in sign). RPBE met it. Trends between faces are barely tested. No measured case had a halogen, a precursor or a large ligand, or was on Mo or a silicide.", "A random 162 steps were searched again on PET-MAD alone, about three times as hard and from another seed. In rev-vdW-DF2 its top was over 0.1 eV lower (about 14% of a typical barrier) in 24, and that much higher in 11. Only 10 of the lower ones were converged saddles that lead to the products, and those were at most 0.5 eV lower.", "As a test of the program alone, VASP made r²SCAN+rVV10 single points on the same structures for 1099 steps of smaller fragments without spin. Its barriers differed from our DFT code's by a mean 0.004 eV (0.6% of their mean size), and by at most 0.03."], "outcome": "The top is a saddle that was converged on DFT's forces, with a negative curvature along its mode. DFT relaxations from its two sides gave the structures before and after it. Those could stop at 0.05 eV/Å, so either may be a shelf and no true minimum.", "top_above_the_reactants_eV": {"rev-vdW-DF2": 1.58, "r²SCAN+rVV10": 1.68, "optB88-vdW": 1.56, "RPBE": 1.61, "range": "0.12 eV, 7% of their mean size (0.12 eV without RPBE)"}, "top_above_the_free_molecule_eV": {"rev-vdW-DF2": -0.43, "r²SCAN+rVV10": -0.61, "optB88-vdW": -0.38, "RPBE": 0.47, "range": "1.08 eV, 229% of their mean size (0.23 eV without RPBE)", "signs": "differ, but only by RPBE's"}, "reaction_energy_eV": {"rev-vdW-DF2": 0.7, "r²SCAN+rVV10": 0.72, "optB88-vdW": 0.69, "RPBE": 0.72, "range": "0.03 eV, 4% of their mean size (0.03 eV without RPBE)", "signs": "agree"}, "rates": {"about": "By transition-state theory, at kT/h over the highest in free energy of the top and the two sides, with no tunnelling, diffusion or count of equivalent paths. Where two fragments meet, a constant is per site, and is to be multiplied by both coverages. The adsorbate's atoms vibrate harmonically on a rigid slab, with imaginary modes and those under 50 cm⁻¹ raised to that, which understates the entropy of what is loosely bound.", "°C": [200, 300, 400], "forward": {"rev-vdW-DF2_zero_point_change_to_the_top_eV": -0.08, "rev-vdW-DF2_prefactor_over_the_top_at_300_°C_per_s": "5.9e+12", "log10_rate_constant_per_s": {"rev-vdW-DF2": [-3.2, -0.4, 1.6], "r²SCAN+rVV10": [-4.3, -1.3, 0.9], "optB88-vdW": [-3.0, -0.2, 1.8], "RPBE": [-3.5, -0.6, 1.4], "range": [1.3, 1.1, 0.9], "range_without_RPBE": [1.3, 1.1, 0.9]}}, "backward": {"rev-vdW-DF2_zero_point_change_to_the_top_eV": 0.0, "rev-vdW-DF2_prefactor_over_the_top_at_300_°C_per_s": "3.8e+12", "log10_rate_constant_per_s": {"rev-vdW-DF2": [3.2, 4.9, 6.0], "r²SCAN+rVV10": [2.3, 4.2, 5.4], "optB88-vdW": [3.4, 5.0, 6.2], "RPBE": [3.1, 4.8, 6.0], "range": [1.1, 0.8, 0.8], "range_without_RPBE": [1.1, 0.8, 0.8]}}, "from_the_gas": {"about": "Of an ideal gas that is trapped at every collision, and then either leaves or takes this step, on 15 sites a nm².", "collisions_per_site_and_s_at_10_Pa": [13000.0, 12000.0, 11000.0], "log10_chance_per_collision": {"rev-vdW-DF2": [-0.2, -0.6, -1.1], "r²SCAN+rVV10": [0.0, 0.0, -0.2], "optB88-vdW": [-0.5, -1.0, -1.4], "RPBE": [-9.4, -8.5, -7.8], "range": [9.4, 8.5, 7.6], "range_without_RPBE": [0.5, 1.0, 1.2]}}}, "in_rev-vdW-DF2": {"apart": {"CH3CCH*": "C to 1 Al and 2 Ni (×2)", "CH*": "C to 2 Al and 2 Ni", "CH3C*": "C to 2 Al and 2 Ni"}, "along_the_path": {"before": {"eV_against_the_top_on_the_structures_mesh": -1.22, "parting_C1–C3_Å": 1.42, "bonded": "C to 1 Al and 2 Ni; C to 2 Al and 1 Ni"}, "top": {"eV_against_the_top_on_the_structures_mesh": 0.0, "parting_C1–C3_Å": 2.24, "bonded": "C to 2 Al and 2 Ni; C to 2 Al and 1 Ni"}, "after": {"eV_against_the_top_on_the_structures_mesh": -0.25, "parting_C1–C3_Å": 2.83, "bonded": "C to 2 Al and 2 Ni (×2)"}}, "at_the_top": {"bonds_to_the_slab_Å": {"C1–Ni(s)": [1.91, 1.94], "C1–Al(s)": [2.1, 2.28], "C3–Ni(s)": [1.99], "C3–Al(s)": [2.01, 2.02]}, "own_bonds_Å": {"C1–H2": 1.1, "C3–C4": 1.51, "C4–H5": 1.1, "C4–H6": 1.1, "C4–H7": 1.1}, "bader_charge_e": -2.25, "bader_charges_e": {"C1": -1.12, "H2": 0.05, "C3": -1.25, "C4": 0.04, "H5": 0.01, "H6": 0.02, "H7": -0.0}, "work_function_eV": {"clean": 4.89, "with_it": 4.52}, "d_band_centre_of_the_bonded_atoms_when_clean_eV": -1.53, "largest_move_of_a_slab_atom_Å": 0.38, "wavenumbers_cm-1": "105i 101 148 187 304 343 375 476 525 736 889 969 981 1058 1342 1415 1418 2907 2959 2974 2993", "structure_Å": "C1 0.00 0.00 0.93; H2 0.04 0.10 2.03; C3 -2.19 -0.36 1.25; C4 -2.32 -0.47 2.75; H5 -2.23 -1.52 3.09; H6 -3.31 -0.11 3.06; H7 -1.58 0.13 3.30; Al(s) 1.53 -1.13 0.03; Al(s) -1.72 1.25 0.11; Ni(s) -0.99 -1.42 0.07; Ni(s) 0.81 1.41 -0.07; Al(s) -3.51 -1.18 -0.02"}}, "notes": ["No barrier was sought between the gas and its adsorbed state."], "run_times": ["a search for a fragment's poses with the learned potential PET-MAD (71 atoms): 224 s on 16 vCPUs (AMD EPYC).", "a search for a step's saddles with the learned potential PET-MAD (71 atoms): 343 s on 16 vCPUs (AMD EPYC).", "rev-vdW-DF2 search for a saddle and its ends in our DFT code, with the learned potential PET-MAD choosing the steps (71 atoms): 373 s on 16 vCPUs (AMD EPYC).", "rev-vdW-DF2 relaxation of a slab in our DFT code (64 atoms): 23 s on 16 vCPUs (AMD EPYC).", "rev-vdW-DF2 single point on a slab in our DFT code, with a search for lower electronic states, 3 runs (64 to 71 atoms): 11 to 173 s each on 16 vCPUs (AMD EPYC).", "r²SCAN+rVV10 single point on a slab in our DFT code, with a search for lower electronic states, 2 runs (64 to 71 atoms): 71 to 104 s each on 16 vCPUs (AMD EPYC).", "optB88-vdW single point on a slab in our DFT code, with a search for lower electronic states, 2 runs (64 to 71 atoms): 18 to 38 s each on 16 vCPUs (AMD EPYC).", "RPBE single point on a slab in our DFT code, with a search for lower electronic states, 2 runs (64 to 71 atoms): 17 to 42 s each on 16 vCPUs (AMD EPYC, Intel Xeon).", "searches for saddles and their ends with a learned potential, and not DFT (71 atoms): 17 s on one shared H100.", "rev-vdW-DF2 force constants of an adsorbate by finite differences in our DFT code, 2 runs (71 atoms): 211 to 251 s each on 16 vCPUs (AMD EPYC)."]}